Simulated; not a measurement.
{"formula": "NiCuSi", "space_group": "P6_3/mmc", "property": "relaxed structure and formation energy", "method": {"name": "r²SCAN", "program": "dft", "known_error": "On alloys and other crystals with few anions or none in our tests, it missed measured formation enthalpies by 0.05 eV per atom and volumes by 1.5% on average. Its competing phases and elements may have used any of our builds. Put on one zero, their energies agreed within 0.13 meV per atom in nine of ten, but about one magnetic run in fifty ended in another state."}, "notes": ["A learned potential took the relaxation's first steps, and DFT finished it. No distortion of lower symmetry was looked for, except any that an order of spins or orbitals brings, so the crystal may be unstable against one.", "The hull is built from a list of measured and predicted phases of these elements, in the same method. Most of those were relaxed by a learned potential and then loosely by DFT, which in a few left the potential's cell as it was.", "In our tests the cohesive energies of 22 transition metals missed by 0.4 eV per atom on average, and a compound carries its elements' errors in proportion.", "The states at the Fermi level are averaged over about 0.1 eV.", "The formation energy is relative to ferromagnetic fcc Ni, fcc Cu and diamond Si.", "Our list of phases has no other structure of this formula, so none was compared."], "values": {"formation_energy_eV_per_atom": -0.273, "energy_above_hull_meV_per_atom": 51, "cohesive_energy_eV_per_atom": 4.68, "band_gap_eV": 0.0, "states_at_fermi_level_per_eV_per_atom": 0.23, "unenhanced_sommerfeld_coefficient_mJ_per_K2_per_mol_of_atoms": 0.53, "density_g_per_cm3": 7.44, "volume_Å3_per_atom": 11.19, "magnetic_order": "none", "dimensions_of_bonding": 3, "is_polar": false, "nearest_neighbours_Å": {"Ni–Si": 2.29, "Cu–Cu": 2.47}, "neighbours": {"Ni": "5 Si (3 at 2.29 and 2 at 2.47 Å) and 6 Cu at 2.60 Å", "Cu": "2 Cu at 2.47 Å, 6 Ni at 2.60 Å and 6 Si at 2.60 Å", "Si": "5 Ni (3 at 2.29 and 2 at 2.47 Å) and 6 Cu at 2.60 Å"}, "shortest_distances_of_other_pairs_Å": {"Ni–Ni": 3.36, "Si–Si": 3.36}, "lowest_mixture_of_other_formulas": [{"formula": "Cu4Si", "space_group": "P2_13", "share_of_atoms": 0.417, "formation_energy_eV_per_atom": -0.081, "structure_is_from": "our own calculations"}, {"formula": "NiSi", "space_group": "Pnma", "share_of_atoms": 0.333, "formation_energy_eV_per_atom": -0.475, "structure_is_from": "the Materials Project"}, {"formula": "Ni2Si", "space_group": "Pnma", "share_of_atoms": 0.25, "formation_energy_eV_per_atom": -0.529, "structure_is_from": "the Materials Project"}], "energy_above_that_mixture_meV_per_atom": 51}, "structure": {"cell": {"a": 3.965, "c": 4.931}, "sites": [["Ni", "2c", "1/3", "2/3", 0.25], ["Cu", "2a", 0, 0, 0], ["Si", "2d", "1/3", "2/3", 0.75]], "relaxed_in": "r²SCAN", "before_relaxation": {"source": "a calculated one from the Alexandria database", "space_group": "P6_3/mmc", "cell": {"a": 3.995, "c": 5.032}, "sites": [["Ni", "2c", "1/3", "2/3", 0.25], ["Cu", "2a", 0, 0, 0], ["Si", "2d", "1/3", "2/3", 0.75]]}}, "notes_on_the_results": {"notes": ["No lower state came from starting with parallel spins."]}, "run_times": {"relaxation_and_ground_state": ["The learned potential PET-OMat, first guess at the structure, which DFT may not use (6 atoms): 9 s on 4 vCPUs (AMD EPYC).", "r²SCAN single point, 5 runs (6 atoms): from 6 s (567 k-points, light settings) to 11 s (1,470 k-points) on 4 vCPUs (AMD EPYC), summing to 42 s.", "r²SCAN relaxation (6 atoms, 800 k-points, 6 steps): 11 s on 4 vCPUs (AMD EPYC).", "r²SCAN single point with band energies (6 atoms, 800 k-points, bands at 255 k-points): 9 s on 4 vCPUs (AMD EPYC).", "Together these used 4.7 vCPU-minutes."]}}